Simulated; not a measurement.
{"formula": "FeSnIrO6", "space_group": "P-31c", "property": "magnetic moments under pressure", "method": {"name": "r²SCAN+U (U = 2.5 eV on Fe), from cells of slightly less and more volume with the shape and atoms relaxed, at 0 K", "program": "dft", "known_error": "In our tests of r²SCAN on three strongly magnetic metals, the net moment's fall with pressure was within 12% of the measured one in two of them, but three times too small in YFe₂, and in 29 crystals whose d ln m/d ln V was 1 or more, another meta-GGA found no magnetic order in half, and typically differed by a factor of two in the rest."}, "notes": ["The values leave out spin–orbit coupling.", "The remaining notes are on the crystal's structure and ground state.", "The magnetic orders were compared without spin–orbit coupling, which is strong on Ir, and can change which is lowest.", "r²SCAN+U can choose the wrong magnetic order, or give one to a crystal that really has none."], "caution": "The crystal's structure or ground state is in some doubt; see the notes after the results.", "structure": {"cell": {"a": 5.165, "c": 8.601}, "sites": [["Fe", "2b", 0, 0, 0], ["Sn", "2c", "1/3", "2/3", 0.25], ["Ir", "2d", "2/3", "1/3", 0.25], ["O", "12i", 0.0148, 0.3459, 0.6266]], "relaxed_in": "r²SCAN+U (U = 2.5 eV on Fe)", "starting_structure": "a calculated one from the Alexandria database"}, "values": {"log_moment_slope_with_log_volume": 0.21, "hydrostatic_bulk_modulus_GPa": 179}, "ground_state": {"method": "r²SCAN+U", "program": "dft", "energy_above_hull_meV_per_atom": 151, "magnetic_order": "ferrimagnetic"}, "notes_on_the_results": {"notes": ["With 2% less and more volume (steps of 0.02 in ln V), and the shape and atoms relaxed, in the same magnetic order, the pressure changes by +3.74 and −3.41 GPa, which is a bulk modulus of 179 GPa. Each 1% of volume changes a by 0.20% and c by 0.61%.", "The integral of the spin density's size, which is 0.66 μB per atom, changes by −0.44% when squeezed and by +0.39% when stretched, so d ln m/d ln V is 0.21. The net moment doesn't change.", "The remaining notes are on the crystal's structure and ground state.", "The Ir ions lie on a symmetry axis and, by a rough count from the net moment, may have their d level partly filled, and no run started from a Jahn–Teller distortion that alternates from ion to ion. So r²SCAN+U could have missed a gap that needs such a distortion, or an order of the orbitals or charges.", "The crystal comes out as a metal with its U, which suits insulators: a U favours moments, and an order of charges or orbitals that would open a gap can be missed.", "Spin–orbit coupling takes the ground state's density of states at the Fermi level from 0.25 to 0.15 per eV per atom."]}, "run_times": {"this_property": ["r²SCAN+U relaxation in a fixed cell, 5 runs (18 atoms, 600 k-points, spin-polarised): from 25 s (1 step) to 49 s (4 steps) on 16 vCPUs (Intel Xeon), summing to 3.5 min."]}}